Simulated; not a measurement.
{"formula": "Y6C2ON2", "space_group": "C2/m", "property": "optical response and colour of a metal", "method": {"name": "r²SCAN", "program": "dft", "known_error": "In our tests on 21 metals, its reflectance near 633 nm missed the measured one by 4 percentage points in the median, but by 19 to 28 in copper, TiN and AuAl₂, and in an earlier test by 38 in VN."}, "notes": ["The spectrum is that of independent particles, without local fields or spin–orbit coupling. The free electrons' damping isn't calculated, but taken as 0.1 eV. The transitions between bands are smeared by 0.1 eV, and their lifetimes, which would smooth peaks and dips, are left out.", "A reflectance is a flat surface's at normal incidence, and the colour is that of its mirror reflection in daylight. They and ε are means over polarisations. The film is free-standing and has that mean ε, and the sunlight is AM1.5G. The sphere is far smaller than the wavelength, and a value for a range is a mean over photon energy.", "The lowest plasmon is taken as the first energy at which ε₁ rises through zero with an ε₂ under 2, or under 5 if that zero is sharp. The strongest peak of energy loss can lie far higher. Over 8 eV ε₁ often grazes zero, so the plasmon can be many eV wide, and another zero could have counted. Its energy hasn't been tested against measurement."], "values": {"unscreened_plasma_energy_of_free_electrons_eV": 1.64, "least_unscreened_plasma_energy_over_polarisations_eV": 1.43, "polarisation_of_plasmon_and_onset": "in the direction in which the crystal conducts best", "lowest_plasmon_eV": 13.39, "interband_onset_eV": null, "reflectance_percent": {"450 nm": 25, "550 nm": 29, "633 nm": 31, "650 nm": 31}, "permittivity_at_633_nm": {"ε1": 5.1, "ε2": 7.3}, "interband_ε2": {"0.5 eV": 12, "0.75 eV": 7.6, "1 eV": 8.4, "1.25 eV": 9.2, "1.5 eV": 9.2, "2 eV": 7.2, "3 eV": 5.4, "5 eV": 5.0}, "colour_CIELAB": {"L*": 61, "a*": 0, "b*": 6, "C*": 6}, "sunlight_absorbed_by_an_opaque_piece_percent": 68, "daylight_through_a_10_nm_film_percent": 52, "width_of_hyperbolic_range_eV": 0.0, "absorption_of_a_small_sphere_in_water_um2_per_um3": {"400 to 700 nm": 16, "700 to 1350 nm": 6.9}, "mean_interband_ε2_from_800_to_2500_nm": 8.8}, "structure": {"cell": {"a": 6.131, "b": 10.597, "c": 6.091, "beta": 109.68}, "sites": [["Y", "4i", 0.2356, 0, 0.7643], ["Y", "8j", 0.2466, 0.1772, 0.2507], ["C", "4g", 0, 0.3328, 0], ["O", "2a", 0, 0, 0], ["N", "4h", 0, 0.1659, 0.5]], "relaxed_in": "r²SCAN", "starting_structure": "a calculated one from the Alexandria database"}, "ground_state": {"method": "r²SCAN", "program": "dft", "energy_above_hull_meV_per_atom": 27, "magnetic_order": "none"}, "notes_on_the_results": {"notes": ["The free electrons' plasma energy is 1.64 eV (1.8 at 4° from c, 1.6 nearly perpendicular to the bc plane and 1.4 along b). The plasmon is given for light polarised in the direction in which the crystal conducts best. That polarisation's ε₁ first rises through zero at 0.64 eV, but with an ε₂ of 9.4 that is too damped to count as a plasmon. The lowest zero that is sharp, or has little loss, is the plasmon at 13.39 eV.", "Up to 8 eV, the mean ε₂ of the transitions between bands has a local peak of 9.6 at 1.4 eV. For light polarised in the direction in which the crystal conducts best, the ε₂ of the transitions between bands is already over 1 at 0.3 eV, the lowest energy that is looked at, so no onset is given. A clear window, in which it stays under 1 just above the plasmon, is looked for only where the plasmon lies under 5 eV.", "The absorption of a small sphere of it in water has no strong, clear peak between 0.5 and 5 eV, but rises to 33 μm² per μm³ by 5 eV. The sphere's plasmon needs ε₁ near −3.5 and a small ε₂.", "From 0.36 eV to 0.68 eV, ε₁ is negative for one polarisation and positive for another. But to count as hyperbolic it has to be larger in size than ε₂ in both, and no such range is 0.05 eV wide. Within that stretch it comes nearest at 0.44 eV, where ε is −7.6 + 21i nearly perpendicular to the ab plane and 4.1 + 10i along b."]}, "run_times": {"this_property": ["r²SCAN single point with independent-particle optics (11 atoms, 288 k-points, 132 bands, k·p interpolation between the k-points): 2.2 min on 4 vCPUs (AMD EPYC)."]}}